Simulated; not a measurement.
{"formula": "Li4CuWO6", "space_group": "C2", "property": "orbital make-up of the electronic states", "method": {"name": "r²SCAN+U (U = 3 eV on Cu and 3 eV on W), with Löwdin's projections of the states", "program": "our DFT code", "known_error": "In our tests on eleven compounds of Cr to Ni, VASP's U, which acts on other orbitals than our DFT code's, gave the d states 1 to 9 points more of the valence edge, in one made the lowest empty state another band's, and moved the d states' centre up by up to 0.4 eV and the anion's p down by up to 0.6 in the five where those were compared, while another choice of orbitals often changes a share by 10 to 60% of itself."}, "notes": ["Our DFT code projects the states on free atoms' orbitals, made orthogonal by Löwdin's method, and our own script averages over energy, so counts and shares are approximate.", "A shell's centre is the mean energy of the middle 80% of its filled states, over all its element's atoms, and its marks are the means around their 10% and 90% points. Its count includes its share of the bonds, so a formally empty shell has one too.", "What a shell has below the lowest energy that is counted, as in the 2s bands of N, O and F, is left out, so its count can be short.", "Energies are from the valence-band top, and states are counted down to −12 eV. A shell may have gaps between its marks, so its centre is a mean and needn't be a level. Weight in a distant band can pull a mark far out, and the centre too.", "The U lowers the filled states of the shell that it acts on and raises the empty ones, so these figures depend on its size.", "The shares of the highest filled and the lowest empty state are means over any states that are degenerate with them. Those within 0.3 eV can differ, since a flatter band nearby can outweigh that state.", "The rest of the states lies in shells that aren't named, such as most elements' outer s, or in no orbital, as between the atoms. Most metals' empty p shells aren't projected on, so their neighbours' counts and shares take in part of that weight.", "These states are calculated without spin–orbit coupling, which would split W 5d.", "The remaining notes are on the crystal's structure and ground state.", "In our tests on ten oxides and oxychlorides of divalent Cu, the gap in r²SCAN with a U missed measured ones by 0.4 eV on average, and was from 1.0 too narrow to 0.4 too wide.", "r²SCAN+U can choose the wrong magnetic order, or give one to a crystal that really has none."], "caution": "The crystal's structure or ground state is in some doubt; see the notes after the results.", "structure": {"cell": {"a": 5.038, "b": 8.996, "c": 5.029, "beta": 107.73}, "sites": [["Li", "2a", 0, 0, 0], ["Li", "2a", 0, 0.324, 0], ["Li", "2a", 0, 0.6735, 0], ["Li", "2b", 0, 0.1742, 0.5], ["Cu", "2b", 0, 0.839, 0.5], ["W", "2b", 0, 0.5087, 0.5], ["O", "4c", 0.2258, 0.5004, 0.2593], ["O", "4c", 0.2347, 0.6518, 0.737], ["O", "4c", 0.2411, 0.348, 0.7214]], "relaxed_in": "r²SCAN+U (U = 3 eV on Cu and 3 eV on W)", "starting_structure": "a calculated one from the Open Quantum Materials Database"}, "values": {"filled_shells": {"Cu 3d": {"electrons_per_atom": 9.2, "centre_eV": -3.65, "lower_mark_eV": -5.7, "upper_mark_eV": -1.2}, "W 5d": {"electrons_per_atom": 3.0, "centre_eV": -5.12, "lower_mark_eV": -6.0, "upper_mark_eV": -3.1}, "O 2p": {"electrons_per_atom": 5.1, "centre_eV": -3.03, "lower_mark_eV": -5.5, "upper_mark_eV": -1.1}}, "shares_within_0.3_eV_of_the_valence_band_top_percent": {"O 2p": 61, "Cu 3d": 35, "W 5d": 2, "the rest": 2}, "shares_within_0.3_eV_of_the_conduction_band_bottom_percent": {"Cu 3d": 63, "O 2p": 27, "W 5d": 5, "the rest": 5}, "shares_of_the_highest_filled_state_percent": {"O 2p": 66, "Cu 3d": 32, "W 5d": 1, "the rest": 2}, "shares_of_the_lowest_empty_state_percent": {"Cu 3d": 65, "O 2p": 23, "W 5d": 5, "the rest": 6}, "other_spins_edge_below_the_valence_band_top_eV": 0.35, "other_spins_edge_above_the_conduction_band_bottom_eV": 1.1, "top_and_bottom_have_opposite_spins": false}, "ground_state": {"method": "r²SCAN+U", "program": "our DFT code", "energy_above_hull_meV_per_atom": 57, "magnetic_order": "ferromagnetic", "kind_of_order_is_decided_in_this_method": false}, "notes_on_the_results": {"notes": ["The remaining notes are on the crystal's structure and ground state.", "The magnetic order is undecided, since the lowest states are too close to rank with confidence.", "The gap depends on the order: in r²SCAN+U and on the same k-points, another state, with opposed spins and no net moment, has a gap that is 0.16 eV wider.", "The electrons with a U may settle in several states, and this is the lowest that a search found in this cell."]}, "run_times": {"this_property": ["Our DFT code, r²SCAN+U single point with density of states (12 atoms, 6×6×6 k-mesh, 2,028-point k-mesh for the density of states, spin-polarised): 2.1 min on 16 vCPUs (Intel Xeon)."]}}